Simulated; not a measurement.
{"title": "Selective deposition: MoO₂Cl₂ [dichlorodioxomolybdenum] on a layer of the inhibitor aniline on bare Ru(10-10)", "layer": {"each_molecule_binds_by": "aniline → C₆H₆N* + ½ H₂", "molecules_in_the_full_cell": 3, "molecules_per_nm2": 3.3, "note": "The layer is taken as given here, whether or not it would form and last at a process's temperature."}, "notation": "A star marks what is bound to the surface, and an inhibitor's group is written as its formula in square brackets.", "series": [{"series": "Selective deposition: MoO₂Cl₂ [dichlorodioxomolybdenum] on a layer of aniline on each surface", "what_changes": "the surface"}, {"series": "Selective deposition: each precursor on a layer of aniline on bare Ru(10-10)", "what_changes": "the precursor"}, {"series": "Selective deposition: MoO₂Cl₂ [dichlorodioxomolybdenum] on a layer of each inhibitor on bare Ru(10-10)", "what_changes": "the inhibitor"}], "method": {"slab": "The slab was cut from the bulk crystal, with 8 atomic layers. The lowest 4 are held at the bulk's places. Learned potentials proposed the layer's packing. For this record DFT relaxed all but the 32 held atoms of the slab's 103 (Ru₆₄C₁₈H₁₈N₃), in a periodic cell of 10.79 by 10.07 Å at 122° (0.92 nm²) that is 27.5 Å high. Those atoms and that height are the full layer's.", "dft": "Plane-wave PAW DFT, with a cutoff of 540 eV (around which the plane waves fade out), a 3×3 mesh of k-points centred on Γ, Gaussian smearing of 0.2 eV and a dipole correction. Each gas is one molecule in a box, at the same cutoff. Structures were converged on r²SCAN+rVV10's own forces, to 0.05 eV/Å, or at worst 0.1, unless a doubt says otherwise, by our optimiser, in which a learned potential only chooses the next point. Each energy is then a single point with a search for lower electronic states, magnetic ones included. The values in optB88-vdW and rev-vdW-DF2 are such single points on r²SCAN+rVV10's structures, and not those methods' own minima or saddles.", "search": "The structures were proposed by the potential PET-MAD (PET-MAD-S 1.6, learned from r²SCAN without spin), with D3(BJ) added. For binding, the whole precursor was dropped on the layer from up to 32 starts, and the lowest were briefly annealed with the layer. A reaction's own start counts as bound too, unless the potential's way in to it has a hump that would hinder it. A lower start behind such a hump is noted, or listed as a reaction if it binds by over 1.8 eV. Each search's energies count from the lowest, in DFT, of a few forms of the layer alone, among them any lower one that it had itself made. These reactions were searched, unless a note says otherwise: the sort that is fastest on the clean face and up to two others, at the roomiest places that the layer leaves, and the likeliest of a few sorts of attack on the inhibitor. For each, the precursor was lowered into the layer from up to 32 starts, held with its bonds half made, and annealed. The lowest structures were climbed to saddles, or scanned along those bonds. Where the top was low, the precursor was also drawn back out by stages, to look for a higher point on its way in. DFT then converged the best path's top and its products, but didn't follow the path between them. A saddle has a negative curvature in DFT along the reacting bonds, and may have soft unstable motions besides. Where none was reached, the top is a structure that springs held, without the springs' energy, which can lie above or below the true saddle. Where the way in has a top too, the values are for the one whose free energy at 500 K is estimated to be higher, and each rate takes whichever is higher by its own method and temperature. A second learned potential also annealed some of the best structures, and its structure is used where DFT found that clearly lower. A lower pose or path, or another reaction altogether, may exist.", "warnings": "The optimiser's points go through the program's interface for dynamics, which can warn of a trajectory's energy whenever the search jumps to an unrelated structure. A real change of electronic state at a given structure shows against its single point, and is then listed as a doubt.", "states": "All of these are r²SCAN+rVV10's, unless a key names another method. An atom's number is its place in the cell, and a bonded neighbour is any atom within about 1.3 times the sum of the covalent radii, which at a saddle can be a mere contact. Energies count from the surface before the step, with any arriving gas far away. Atoms' moments are Hirshfeld's. The dipole is the whole cell's, and is positive where its positive end is on top. The room above a site is the mean distance to the inhibitors' nearest heavy atom from points 1.5, 3 and 4.5 Å above it, each counted up to 6 Å. Positions are those of the precursor and the atoms that hold it, with the vacuum along +z.", "rates": "Rates are by transition-state theory, from each named method's energies on r²SCAN+rVV10's structures, with a value for each temperature. The spread is the range of the methods' logarithms. rev-vdW-DF2 and optB88-vdW are close kin, so their agreement shows little. Gases are ideal, with their translation, rigid rotation, symmetry number and spin. Vibrations from the clean face are r²SCAN+rVV10's harmonic ones for the same sort of state without the inhibitor, so they leave out any entropy that crowding takes. Estimated vibrations come from a rule of ours, which turns a gas's rigid motions into soft vibrations and is fitted to calculated ones, so their prefactors are only typical ones. On 919 calculated states, most of them outside that fit, it misses the free energy's thermal part by 12% on average (about 13-fold in a rate at 280 °C), and by far more with bulky ligands, so it's shifted to match a like calculated state where there is one. Every site is taken to cover 0.2 nm², to match the calculated one, to ignore its neighbours and to trap each molecule that strikes it while it's empty. Desorption follows from that by detailed balance. “At once” marks a constant over kT/h, about 10¹³ s⁻¹, where this theory fails and no spread is given. A reaction's rate is how fast an unreacted site is converted for good, if that were its only reaction. A product can fall back until its by-product leaves, or until a further step uses it up, which is assumed to take a second. Only the time that a site spends unreacted is counted, so a rate can exceed that step's. The rate includes the wait for a molecule, so it can't exceed the collisions, and methods that all reach that limit may still differ on the barrier. Tunnelling, other conformers and a weakly bound molecule's free gliding are left out, so the spread isn't the whole error. These are single steps on an ideal face, and not rates of growth."}, "known_errors": ["This method's transition states missed our check against measurements: r²SCAN+rVV10 put 18 of 19, mostly of small molecules on silicon and metals, lower against the gas than experiments do, and was off by 0.38 eV on average (76% of their mean size, or 3.7 decades in a rate at 250 °C), and rev-vdW-DF2 by 0.30 eV (59%). A second check judged r²SCAN+rVV10's mean errors by pass marks that we fixed beforehand. Its measurements are mostly of small molecules, and its desorptions mostly of weakly bound ones, near 200 K. The 55 free-energy barriers to desorption from metals were 22% off, mostly too high, which passes, but is no better than guessing one value for all (rev-vdW-DF2 was 30% off, mostly too low, and misses). Without Au and Ag r²SCAN+rVV10's error is 32%, which would miss. The 31 on bare oxides and graphite were 18% off, which passes (rev-vdW-DF2 was 29% off, and misses). The 20 prefactors of desorption were 1.5 decades off, mostly too high, which only just passes, but is no better than guessing one value for all. The 16 free-energy barriers to a first reaction on metals were 26% off, mostly too low, which misses (rev-vdW-DF2 was 26% off, mostly too low, and misses). The 14 free-energy barriers to a layer's decomposition on metals were 51% off, mostly too high, which misses, and is no better than guessing one value for all (rev-vdW-DF2 was 50% off, and misses). The worst was four times too high, in a perfect layer that left its fragments no free site, and 3 more layers gave no value. The 10 chances that a precursor reacts at a collision were 4.2 decades off, too high in 8, which misses, and is no better than guessing one value for all (rev-vdW-DF2 was 4.0 decades off, too high in 8, and misses). About half of those references are our estimates from the dose that saturates a face, whereas the calculation is for its best site. The 12 chances that H₂ or CH₄ reacts at a collision with a metal were 1.6 decades off, too high in 12, which passes (rev-vdW-DF2 was 1.0 decades off, too high in 10, and passes). The 43 full layers' densities were 27% off, which misses. On metals the outcome was right for 42 of 43 molecules that react on heating, and 18 of 27 that leave whole, which misses. Another 5 of its slowest cases hadn't ended. No rate was checked for a precursor of Mo, Ru or Hf, on a native oxide, or for any precursor on a layer.", "The layer is one packing in a small periodic cell, on an ideal slab, and a missing molecule repeats in every cell. A real layer has a range of gaps, and boundaries and dirt, and can spread aside to make room. A co-reactant can also change it, as by hydrolysing a silane's remaining ligands. So these numbers don't say whether a real film grows. No barrier in a layer has been checked against a measurement.", "Forty cases on layers were searched again, from another seed and with twice the effort. In r²SCAN+rVV10, 76 bound states moved by 0.06 eV on average (5% of the binding), and three were lower by 0.2 to 0.9 eV. 126 reactions' tops moved by 0.15 eV (13% of their mean distance from the gas's level): 12 were lower by 0.2 to 1.3 eV, and 14 higher by 0.2 to 1.0. So the fastest rate at 250 °C moved over a hundredfold on 17 of 75 faces. Both searches share their potentials and their rules for sites, and can miss the same path.", "Outside the rates, energies are electronic ones, extrapolated to no smearing, with no zero-point, thermal or entropy terms and no spin–orbit coupling. They hold for this slab and coverage, and the slab's size wasn't varied for this case.", "These are calculated steps on ideal slabs, and no forecast of whether or where a film grows, even where the methods agree. A rule that we built on such steps called 22 of 50 published cases of selective deposition rightly (44%), where always saying “no selectivity” gets 25."], "doubts": ["Some of these results are doubtful; see the notes after them."], "on_the_full_layer": {"the_layer_alone": {"room_above_the_roomiest_site_Å": 2.2, "moments_muB": {"cell": -0.03}, "work_function_eV": 3.46, "cell's_moment_by_method_muB": {"r²SCAN+rVV10": 0.0, "rev-vdW-DF2": 0.0, "optB88-vdW": 0.0}, "dipole_e_Å": 0.72}, "binding": {"doubts": ["Some of these results are doubtful; see the notes after them."], "value": {"quantity": "adsorption energy of the whole precursor, which is negative where it binds", "eV": {"r²SCAN+rVV10": -1.12, "optB88-vdW": -1.38, "rev-vdW-DF2": -1.0}, "agreement": "The slab's 3 methods with dispersion agree on the sign, and span 0.38 eV, or 34% of r²SCAN+rVV10's value."}, "held_by": "bonding of its Mo to an inhibitor's N, bonding of its Mo to the face's Ru, bonding of its O to the face's Ru, bonding of its Cl to the face's Ru and hydrogen bonding of its Cl to an inhibitor's H", "shortest_distances_Å": {"its O to the face's Ru": 1.98, "its Mo to the face's Ru": 2.67, "its Mo to an inhibitor's N": 2.04}, "height_of_its_Mo_above_the_undisturbed_layer's_highest_heavy_atom_Å": -2.9, "bader_charge_of_the_bound_molecule_e": -1.22, "notes": ["In optB88-vdW the atoms' moments differ much from r²SCAN+rVV10's in the bound precursor and the layer alone.", "In rev-vdW-DF2 the atoms' moments differ much from r²SCAN+rVV10's in the bound precursor and the layer alone."], "notes_on_the_results": {"doubts": ["The search moved inhibitors by up to 3.1 Å across the face, and the energies include that. No barrier to those moves was calculated, so the layer may block more than this shows."]}}, "reactions": [{"sort": "scission of its Mo–Cl bond", "equation": "MoO₂Cl₂ → MoO₂Cl* + Cl*", "outcome": "DFT converged a saddle.", "doubts": ["Some of these results are doubtful; see the notes after them."], "values": [{"quantity": "energy of the saddle, from the layer and the gas apart", "eV": {"r²SCAN+rVV10": -0.24, "optB88-vdW": -0.29, "rev-vdW-DF2": -0.08}, "agreement": "The slab's 3 methods with dispersion agree on the sign, and span 0.21 eV, or 87% of r²SCAN+rVV10's value."}, {"quantity": "barrier, from the bound precursor to the saddle", "eV": {"r²SCAN+rVV10": 0.88, "optB88-vdW": 1.09, "rev-vdW-DF2": 0.92}, "agreement": "The slab's 3 methods with dispersion span 0.21 eV, or 24% of r²SCAN+rVV10's value."}, {"quantity": "reaction energy with all the products on the surface, from the layer and the gas apart", "eV": {"r²SCAN+rVV10": -0.39, "optB88-vdW": -0.53, "rev-vdW-DF2": -0.31}, "agreement": "The slab's 3 methods with dispersion agree on the sign, and span 0.22 eV, or 56% of r²SCAN+rVV10's value."}], "notes": ["In optB88-vdW the atoms' moments differ much from r²SCAN+rVV10's in the reaction's top, the products on the surface and the layer alone.", "In rev-vdW-DF2 the atoms' moments differ much from r²SCAN+rVV10's in the reaction's top, the products on the surface and the layer alone."], "states": [{"state": "the reaction's top", "energy_eV": -0.24, "lengths_Å": {"Mo104–Cl108": 3.33, "Mo104–Ru57": 3.74, "Cl108–Ru59": 2.36}, "height_of_its_Mo_above_the_undisturbed_layer's_highest_heavy_atom_Å": -1.1, "bonded_neighbours_Å": {"Ru57": "N65 2.18, N78 2.34, 8 Ru at 2.59 to 2.78", "Ru59": "Cl108 2.36, 8 Ru at 2.55 to 2.71", "Mo104": "O105 1.69, O106 1.70, N78 2.07, Cl107 2.28", "Cl108": "Ru59 2.36, Ru61 2.68"}, "bader_charges_e": {"Ru57": 0.29, "Ru59": 0.11, "Mo104": 2.38, "Cl108": -0.56}, "moments_muB": {"cell": -0.68, "Ru57": -0.06, "Ru59": 0.1, "Mo104": -0.25, "Cl108": 0.0}, "work_function_eV": 4.29, "dipole_e_Å": 0.3}, {"state": "the products on the surface", "energy_eV": -0.39, "lengths_Å": {"Mo104–Cl108": 3.63, "Mo104–Ru57": 4.58, "Cl108–Ru59": 2.35}, "height_of_its_Mo_above_the_undisturbed_layer's_highest_heavy_atom_Å": -0.6, "bonded_neighbours_Å": {"Ru57": "N65 2.11, 8 Ru at 2.57 to 2.70", "Ru59": "Cl108 2.35, 8 Ru at 2.57 to 2.72", "Mo104": "O105 1.69, O106 1.70, N78 1.93, Cl107 2.28", "Cl108": "Ru59 2.35, Ru61 2.55"}, "bader_charges_e": {"Ru57": 0.16, "Ru59": 0.09, "Mo104": 2.46, "Cl108": -0.54}, "moments_muB": {"cell": -0.23, "Ru57": -0.07, "Ru59": 0.08, "Mo104": 0.0, "Cl108": 0.0}, "work_function_eV": 4.48, "dipole_e_Å": 0.21}], "notes_on_the_results": {"doubts": ["Its saddle wasn't followed down to the reactants and the products.", "The search moved inhibitors by up to 1.6 Å across the face, and the energies include that. No barrier to those moves was calculated, so the layer may block more than this shows."]}}, {"sort": "scission of its Mo–O bond", "equation": "MoO₂Cl₂ → MoOCl₂* + O*"}, {"sort": "an attack at the inhibitor's own N–H", "equation": "[C₆H₅N]H* + MoO₂Cl₂ → [C₆H₅N]MoOCl₂(OH)*", "outcome": "DFT converged a saddle. On the way in between the inhibitors, the potential found no hump that lay above both its own top of the reaction and a level 1.1 eV under the gas.", "doubts": ["Some of these results are doubtful; see the notes after them."], "values": [{"quantity": "energy of the saddle, from the layer and the gas apart", "eV": {"r²SCAN+rVV10": -0.13, "optB88-vdW": 0.03, "rev-vdW-DF2": 0.2}, "agreement": "The slab's 3 methods with dispersion disagree on the sign, and span 0.33 eV, or 254% of r²SCAN+rVV10's value."}, {"quantity": "barrier, from the bound precursor to the saddle", "eV": {"r²SCAN+rVV10": 0.99, "optB88-vdW": 1.41, "rev-vdW-DF2": 1.2}, "agreement": "The slab's 3 methods with dispersion span 0.42 eV, or 42% of r²SCAN+rVV10's value."}, {"quantity": "reaction energy with all the products on the surface, from the layer and the gas apart", "eV": {"r²SCAN+rVV10": -1.14, "optB88-vdW": -0.95, "rev-vdW-DF2": -0.76}, "agreement": "The slab's 3 methods with dispersion agree on the sign, and span 0.38 eV, or 33% of r²SCAN+rVV10's value."}], "notes": ["optB88-vdW's values are less sure, since the program warned of the reaction's top (unconfirmed state).", "In optB88-vdW the atoms' moments differ much from r²SCAN+rVV10's in the reaction's top, the products on the surface and the layer alone.", "rev-vdW-DF2's values are less sure, since the program warned of the reaction's top (unconfirmed state).", "In rev-vdW-DF2 the atoms' moments differ much from r²SCAN+rVV10's in the reaction's top, the products on the surface and the layer alone."], "states": [{"state": "the reaction's top", "energy_eV": -0.13, "lengths_Å": {"H72–O105": 1.21, "Mo104–N65": 2.11, "N65–H72": 1.31}, "height_of_its_Mo_above_the_undisturbed_layer's_highest_heavy_atom_Å": -1.3, "bonded_neighbours_Å": {"N65": "H72 1.31, C66 1.37, Ru63 2.04, Mo104 2.11", "H72": "O105 1.21, N65 1.31, Mo104 2.06", "Mo104": "O106 1.67, O105 2.02, H72 2.06, N65 2.11, Cl108 2.31, Cl107 2.34", "O105": "H72 1.21, Mo104 2.02, Ru61 2.09"}, "bader_charges_e": {"N65": -1.32, "H72": 0.52, "Mo104": 2.25, "O105": -1.14}, "moments_muB": {"cell": -0.73, "N65": -0.01, "H72": -0.01, "Mo104": -0.8, "O105": -0.03}, "work_function_eV": 4.9, "dipole_e_Å": -0.01}, {"state": "the products on the surface", "energy_eV": -1.14, "lengths_Å": {"H72–O105": 0.98, "Mo104–N65": 1.99, "N65–H72": 3.56}, "height_of_its_Mo_above_the_undisturbed_layer's_highest_heavy_atom_Å": -1.5, "bonded_neighbours_Å": {"N65": "C66 1.36, Ru63 1.99, Mo104 1.99", "H72": "O105 0.98", "Mo104": "O106 1.68, O105 2.01, N65 1.99, Cl108 2.34, Cl107 2.34", "O105": "H72 0.98, Mo104 2.01, Ru61 2.09"}, "bader_charges_e": {"N65": -1.24, "H72": 0.61, "Mo104": 2.29, "O105": -1.18}, "moments_muB": {"cell": 0.46, "N65": -0.02, "H72": 0.0, "Mo104": 0.69, "O105": 0.01}, "work_function_eV": 4.98, "dipole_e_Å": -0.04}], "notes_on_the_results": {"doubts": ["Its saddle wasn't followed down to the reactants and the products.", "The program warned of the electronic state or energy of the reaction's top (changed spin, unconfirmed state)."]}}], "rates": {"celsius": [250, 400, 550], "gas_pressure_Pa": 10, "log10_collisions_with_a_site_per_second": [4.2, 4.2, 4.1], "the_whole_molecule": {"vibrations": "estimated", "entropy_of_adsorption_J_per_mol_K_at_400_C_and_1_bar": -180, "desorption": {"log10_prefactor_per_second_at_400_C": 17.4, "arrhenius_activation_energy_eV_at_400_C": {"r²SCAN+rVV10": 0.99, "rev-vdW-DF2": 0.87, "optB88-vdW": 1.25}, "log10_rate_constant_per_second": {"r²SCAN+rVV10": [7.8, 9.9, 11.3], "rev-vdW-DF2": [8.9, 10.8, 12.0], "optB88-vdW": [5.2, 8.0, 9.7], "spread": [3.7, 2.8, 2.3]}}, "log10_share_of_sites_taken_if_it_did_not_react": {"r²SCAN+rVV10": [-3.5, -5.8, -7.1], "rev-vdW-DF2": [-4.7, -6.7, -7.9], "optB88-vdW": [-1.1, -3.8, -5.5], "spread": [3.6, 2.9, 2.4]}}, "reactions": [{"equation": "MoO₂Cl₂ → MoO₂Cl* + Cl*", "note": "By r²SCAN+rVV10 at 250 °C its product mostly falls back, so its rate rests on the assumed further step, and would be higher if that is quicker.", "vibrations": "from the clean face and estimated", "over_its_transition_state_from_the_bound_molecule": {"log10_prefactor_per_second_at_400_C": 13.2, "log10_rate_constant_per_second": {"r²SCAN+rVV10": [4.2, 6.2, 7.5], "rev-vdW-DF2": [3.9, 5.9, 7.3], "optB88-vdW": [2.2, 4.7, 6.2], "spread": [2.0, 1.5, 1.3]}}, "log10_rate_per_site_per_second_if_it_were_the_only_reaction": {"r²SCAN+rVV10": [-10.6, -11.2, -11.6], "rev-vdW-DF2": [-11.3, -11.8, -12.1], "optB88-vdW": [-9.3, -10.2, -10.8], "spread": [2.0, 1.6, 1.3]}}, {"equation": "MoO₂Cl₂ → MoOCl₂* + O*"}, {"equation": "[C₆H₅N]H* + MoO₂Cl₂ → [C₆H₅N]MoOCl₂(OH)*, where the inhibitor's group is in square brackets", "note": "By r²SCAN+rVV10 at 250 °C its product mostly falls back, so its rate rests on the assumed further step, and would be higher if that is quicker.", "vibrations": "estimated", "over_its_transition_state_from_the_bound_molecule": {"log10_prefactor_per_second_at_400_C": 13.2, "log10_rate_constant_per_second": {"r²SCAN+rVV10": [3.7, 5.8, 7.2], "rev-vdW-DF2": [1.6, 4.2, 5.8], "optB88-vdW": [-0.4, 2.6, 4.6], "spread": [4.1, 3.2, 2.6]}}, "log10_rate_per_site_per_second_if_it_were_the_only_reaction": {"r²SCAN+rVV10": [-3.3, -5.6, -7.0], "rev-vdW-DF2": [-7.0, -8.5, -9.4], "optB88-vdW": [-5.2, -7.0, -8.2], "spread": [3.7, 2.9, 2.4]}}]}}, "on_the_layer_with_one_molecule_missing": {"the_layer_alone": {"room_above_the_roomiest_site_Å": 3.2, "moments_muB": {"cell": -0.08}, "work_function_eV": 3.55, "cell's_moment_by_method_muB": {"r²SCAN+rVV10": 0.1, "rev-vdW-DF2": 0.0, "optB88-vdW": 0.0}, "dipole_e_Å": 0.67}, "binding": {"value": {"quantity": "adsorption energy of the whole precursor, which is negative where it binds", "eV": {"r²SCAN+rVV10": -2.57, "optB88-vdW": -2.19, "rev-vdW-DF2": -2.11}, "agreement": "The slab's 3 methods with dispersion agree on the sign, and span 0.46 eV, or 18% of r²SCAN+rVV10's value."}, "held_by": "bonding of its Mo to the face's Ru, bonding of its O to the face's Ru, bonding of its Cl to the face's Ru, hydrogen bonding of its O to an inhibitor's H and hydrogen bonding of its Cl to an inhibitor's H", "shortest_distances_Å": {"its Mo to the face's Ru": 2.59, "its O to the face's Ru": 2.01}, "height_of_its_Mo_above_the_undisturbed_layer's_highest_heavy_atom_Å": 0.2, "bader_charge_of_the_bound_molecule_e": -0.97, "notes": ["In optB88-vdW the atoms' moments differ much from r²SCAN+rVV10's in the bound precursor and the layer alone.", "In rev-vdW-DF2 the atoms' moments differ much from r²SCAN+rVV10's in the bound precursor and the layer alone."]}, "reactions": [{"sort": "scission of its Mo–Cl bond", "equation": "MoO₂Cl₂ → MoO₂Cl* + Cl*"}], "not_searched": ["No further reaction was searched, since in the learned potential the precursor reacts freely with the face itself."], "rates": {"celsius": [250, 400, 550], "gas_pressure_Pa": 10, "log10_collisions_with_a_site_per_second": [4.2, 4.2, 4.1], "the_whole_molecule": {"vibrations": "estimated", "entropy_of_adsorption_J_per_mol_K_at_400_C_and_1_bar": -180, "desorption": {"log10_prefactor_per_second_at_400_C": 17.4, "arrhenius_activation_energy_eV_at_400_C": {"r²SCAN+rVV10": 2.45, "rev-vdW-DF2": 1.98, "optB88-vdW": 2.06}, "log10_rate_constant_per_second": {"r²SCAN+rVV10": [-6.2, -0.9, 2.4], "rev-vdW-DF2": [-1.8, 2.5, 5.2], "optB88-vdW": [-2.6, 1.9, 4.7], "spread": [4.4, 3.4, 2.8]}}, "log10_share_of_sites_taken_if_it_did_not_react": {"r²SCAN+rVV10": [0.0, 0.0, 0.0], "rev-vdW-DF2": [0.0, 0.0, -1.1], "optB88-vdW": [0.0, 0.0, -0.7], "spread": [0.0, 0.0, 1.1]}}, "reactions": [{"equation": "MoO₂Cl₂ → MoO₂Cl* + Cl*"}]}}, "notes_on_the_results": {"doubts": ["In r²SCAN+rVV10 this slab is slightly lower with weak magnetic moments, which are probably an artefact of the functional."]}, "run_times": ["annealing of the layer with the learned potential PET-MAD and D3(BJ), 2 runs (90 to 103 atoms): 219 to 256 s each on 16 vCPUs (AMD EPYC, Intel Xeon).", "search for the precursor's poses on the layer with the learned potential PET-MAD and D3(BJ), 2 runs (95 to 108 atoms): 293 to 502 s each on 16 vCPUs (AMD EPYC, Intel Xeon).", "search for the precursor's reaction in the layer with the learned potential PET-MAD and D3(BJ), 4 runs (95 to 108 atoms): 914 to 2,977 s each on 16 vCPUs (AMD EPYC, Intel Xeon).", "r²SCAN+rVV10 relaxation of a molecule in the DFT code, with the learned potential PET-MAD choosing the steps (5 atoms): 22 s on 8 vCPUs (AMD EPYC).", "r²SCAN+rVV10 single point of a molecule in the DFT code, with a search for lower electronic states (5 atoms): 33 s on 8 vCPUs (AMD EPYC).", "r²SCAN+rVV10 relaxation, with the learned potential PET-MAD choosing the steps, 12 runs (103 to 108 atoms): 510 to 4,386 s each on 32 vCPUs (AMD EPYC, Intel Xeon).", "anneals by molecular dynamics, and relaxations with a learned potential, and not DFT, 9 runs (95 to 108 atoms): 42 to 128 s each on one shared H100.", "r²SCAN+rVV10 single point, with a search for lower electronic states, 9 runs (103 to 108 atoms): 926 to 2,795 s each on 32 vCPUs (AMD EPYC, Intel Xeon).", "r²SCAN+rVV10 search for a saddle in the DFT code, with the learned potential PET-MAD choosing the steps, 5 runs (108 atoms): 947 to 3,062 s each on 32 vCPUs (AMD EPYC, Intel Xeon).", "rev-vdW-DF2 single point, with a search for lower electronic states, 8 runs (103 to 108 atoms): 232 to 962 s each on 32 vCPUs (AMD EPYC, Intel Xeon).", "optB88-vdW single point, with a search for lower electronic states, 8 runs (103 to 108 atoms): 253 to 500 s each on 32 vCPUs (AMD EPYC, Intel Xeon).", "rev-vdW-DF2 single point of a molecule in the DFT code, with a search for lower electronic states (5 atoms): 16 s on 8 vCPUs (AMD EPYC).", "optB88-vdW single point of a molecule in the DFT code, with a search for lower electronic states (5 atoms): 15 s on 8 vCPUs (AMD EPYC).", "r²SCAN+rVV10 relaxation, with the learned potential PET-MAD choosing the steps, 3 runs (90 to 95 atoms): 608 to 1,547 s each on 16 vCPUs (AMD EPYC, Intel Xeon).", "r²SCAN+rVV10 single point, with a search for lower electronic states, 4 runs (90 to 95 atoms): 1,288 to 1,481 s each on 16 vCPUs (AMD EPYC).", "r²SCAN+rVV10 held relaxation, with the learned potential PET-MAD choosing the steps (95 atoms): 696 s on 16 vCPUs (AMD EPYC).", "rev-vdW-DF2 single point, with a search for lower electronic states, 4 runs (90 to 95 atoms): 345 to 596 s each on 16 vCPUs (AMD EPYC, Intel Xeon).", "optB88-vdW single point, with a search for lower electronic states, 4 runs (90 to 95 atoms): 336 to 646 s each on 16 vCPUs (AMD EPYC, Intel Xeon)."]}